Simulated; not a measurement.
{"formula": "K2TlFeF6", "space_group": "P2_1/c", "property": "band gap", "method": {"name": "HSE06, without phonons or spin–orbit coupling, but for the values that name the coupling", "program": "dft", "known_error": "In our tests on 44 magnetic insulators of 3d metals, HSE06 missed the measured gap, mostly an edge of absorption, by 0.7 eV on average, and was usually too wide."}, "notes": ["Whether the gap is direct is judged in the zone of the magnetic cell, which is twice as large as the crystal's primitive cell and folds its bands.", "Excitations within a partly filled d shell can absorb light far below this gap.", "That is with the moments along c, and is only an estimate, since a magnet's band edges may be other states in the two methods.", "The remaining notes are on the crystal's structure and ground state.", "r²SCAN+U can choose the wrong magnetic order, or give one to a crystal that really has none."], "structure": {"cell": {"a": 6.127, "b": 6.475, "c": 10.716, "beta": 125.53}, "sites": [["K", "4e", 0.2621, 0.0523, 0.7446], ["Tl", "2a", 0, 0, 0], ["Fe", "2d", 0.5, 0, 0.5], ["F", "4e", 0.1843, 0.0632, 0.2953], ["F", "4e", 0.2829, 0.6639, 0.0417], ["F", "4e", 0.4259, 0.2445, 0.5773]], "relaxed_in": "r²SCAN+U (U = 2.5 eV on Fe)", "starting_structure": "a calculated one from the Alexandria database"}, "values": {"band_gap_eV": 4.17, "gap_type": "indirect, but nearly direct", "least_direct_gap_eV": 4.18, "band_gap_with_spin_orbit_eV": 4.14, "sizes_of_the_largest_moments_within_atomic_spheres_μB": {"Fe": 4.12}}, "ground_state": {"method": "r²SCAN+U", "program": "dft", "energy_above_hull_meV_per_atom": 19, "band_gap_eV": 3.2, "band_gap_with_spin_orbit_eV": 3.17, "magnetic_order": "antiferromagnetic"}, "notes_on_the_results": {"notes": ["The gap with spin–orbit coupling is HSE06's, less the 0.03 eV that the coupling takes from the gap in r²SCAN+U on this structure."]}, "run_times": {"this_property": ["HSE06 single point with band energies (40 atoms, 12 k-points, bands at 7 k-points, spin-polarised): 1.8 min on 32 vCPUs (Intel Xeon)."]}}